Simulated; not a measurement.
{"material": "amorphous Ge₁₁As₆Se₇₄Te₉", "family": "selector and phase-change alloys", "design": {"base": "Se", "second": "Ge", "second_percent": 11, "third": "As", "third_percent": 6, "fourth": "Te", "fourth_percent": 9}, "nominal_atomic_percent": {"As": 6.0, "Ge": 11.0, "Se": 74.0, "Te": 9.0}, "method": "One cell of this glass, which learned potentials quenched from the melt and DFT then relaxed. One cell's values scatter about the glass's. The melts were cooled under a load, which was chosen to bring six trial glasses near their measured densities. So fast a quench leaves more disorder than a real glass has, and the composition may really crystallise or unmix. VASP then calculated the cells in r²SCAN+rVV10 at one k-point, without spin. A cell counts as relaxed if no force is over 0.15 eV/Å. A learned potential proposes how the ions follow a strain or a field, and directions in which it slides are pinned. That can leave one cell's modulus a fifth too high. The moduli are Voigt's averages, an upper bound. Neighbours are counted within 0.4 Å of the sum of their covalent radii but not across four-membered rings, and their means are over the atoms. The mean bond length averages each kind of bond's median. The formation energy is from the elements' crystals and molecules, whose runs had their own cutoff and k-meshes, with no correction. The electrons' responses are plain r²SCAN's. The spectrum is of independent electrons on a finer mesh, with the empty bands raised by HSE06's shift. Tauc's line is fitted where α is 100,000 to 400,000 per cm. The index is at 1550 nm, from that spectrum alone. The index leaves out the defects' absorption, below the Tauc gap or under 0.25 eV in r²SCAN. A nearly gapless cell's index can be a fifth from the others'.", "check_against_measurements": {"summary": "Against measurements on chalcogenide films and glasses, this method's mean error, and its root-mean-square error in a change, were: density 3% low and 4% (32 cases, and 1 with no value); Young's modulus 14% low and 20% (32 cases); index 7% high and 11% (18 cases); dielectric constant κ 4% high and 24% (8 cases, and 2 with no value); Tauc gap 22% low and 29% (27 cases). Over amorphous materials of all sorts, they were 1% high and 2% for 50 bond lengths, and 1% high and 13% for 53 coordination numbers. Between like materials the Tauc gap did no better than predicting no change. There were too few cases to judge dielectric constant κ. No formation energy or thermal conductivity was compared.", "properties": {"density": {"bar": "met", "least_change_taken_as_resolved": "10%"}, "Young's modulus": {"bar": "missed, with an error in a change of 20%, against a bar of 13% and 44% for predicting no change", "least_change_taken_as_resolved": "22%"}, "refractive index": {"bar": "missed, with an error in a change of 11%, against a bar of 3.5% and 22% for predicting no change", "least_change_taken_as_resolved": "13%"}, "mean bond length": {"bar": "missed, with an error in a change of 2.7% among films, against a bar of 2% and 22% for predicting no change", "least_change_taken_as_resolved": "4%"}, "mean coordination number": {"bar": "missed, with an error in a change of 13% (15% among films), against a bar of 10% and 69% for predicting no change", "least_change_taken_as_resolved": "17%"}}, "failed": {"Tauc gap, between like materials": "an error in a change of 29%, against a bar of 9% and 24% for predicting no change"}}, "atoms_in_the_cell": {"As": 6, "Ge": 11, "Se": 74, "Te": 9}, "density_g_per_cm3": 4.415, "youngs_modulus_gpa": 13.076, "mean_coordination": 2.3, "mean_bond_length_angstrom": 2.416, "formation_energy_ev_per_atom": -0.032, "bulk_modulus_gpa": 11.419, "shear_modulus_gpa": 4.994, "failures": [], "structure_from_the_learned_potential": {"cubic_cell_side_angstrom": 14.624, "positions_angstrom": {"As": [[3.557, 6.614, 2.998], [3.688, 0.436, 11.211], [12.253, 3.848, 14.277], [12.015, 0.19, 13.784], [13.866, 5.37, 10.351], [0.116, 0.492, 6.342]], "Ge": [[4.536, 0.364, 14.578], [5.912, 13.591, 6.735], [8.448, 3.29, 4.888], [10.315, 1.668, 11.502], [8.652, 6.697, 5.726], [6.027, 2.349, 2.619], [2.471, 4.97, 5.414], [5.04, 10.201, 8.47], [0.421, 13.322, 3.418], [11.332, 9.039, 5.13], [7.015, 8.422, 10.906]], "Se": [[10.594, 12.532, 4.895], [9.838, 0.529, 9.468], [0.449, 4.093, 12.169], [6.167, 2.604, 4.967], [8.668, 5.372, 3.765], [9.591, 0.466, 13.391], [12.666, 1.409, 11.775], [4.394, 2.792, 10.995], [2.522, 0.644, 13.333], [5.586, 4.517, 1.732], [4.239, 3.272, 7.553], [6.612, 7.85, 2.989], [5.323, 12.845, 14.01], [14.275, 12.86, 5.616], [0.918, 1.054, 3.224], [9.295, 3.838, 11.433], [13.75, 9.046, 7.575], [9.287, 7.858, 11.159], [7.332, 14.269, 4.915], [6.688, 7.216, 14.139], [3.625, 13.802, 6.153], [8.879, 6.262, 14.309], [5.667, 9.736, 2.085], [5.826, 6.699, 12.033], [12.052, 4.015, 9.457], [6.633, 10.662, 11.597], [1.702, 0.464, 9.851], [2.162, 5.781, 12.249], [7.501, 8.677, 5.094], [0.79, 8.82, 2.424], [13.72, 9.276, 5.249], [13.681, 1.678, 4.504], [12.71, 1.79, 0.823], [6.367, 8.213, 8.639], [2.512, 8.58, 4.043], [10.459, 10.813, 6.469], [12.909, 0.776, 7.864], [11.097, 4.814, 1.531], [10.326, 8.869, 2.957], [8.218, 1.743, 1.765], [12.967, 3.146, 7.487], [6.027, 0.524, 8.578], [2.953, 3.853, 9.465], [4.5, 10.963, 10.655], [7.164, 12.76, 0.975], [6.117, 1.889, 13.656], [4.337, 0.707, 2.297], [11.753, 11.653, 12.73], [1.65, 5.095, 3.21], [1.207, 11.233, 13.282], [10.799, 11.167, 0.155], [13.162, 11.133, 8.578], [7.621, 5.393, 7.457], [8.411, 12.397, 4.024], [2.481, 12.369, 2.666], [13.359, 12.591, 1.922], [10.282, 9.539, 9.869], [14.249, 5.176, 0.098], [12.232, 6.522, 11.621], [7.536, 10.518, 0.741], [9.078, 3.571, 7.147], [4.558, 6.028, 5.102], [2.691, 2.667, 5.919], [10.825, 7.17, 6.544], [6.643, 11.388, 7.224], [10.033, 11.495, 11.113], [3.046, 9.447, 7.446], [2.972, 10.1, 14.365], [1.856, 12.909, 8.939], [9.683, 1.704, 3.644], [8.703, 4.02, 13.771], [0.306, 11.504, 10.077], [1.248, 6.053, 7.214], [1.88, 8.165, 0.456]], "Te": [[3.481, 11.571, 4.862], [13.102, 6.229, 2.27], [4.555, 3.868, 14.098], [13.622, 8.602, 12.376], [0.39, 13.258, 0.043], [7.653, 14.063, 10.166], [12.054, 8.811, 1.008], [1.331, 7.868, 10.988], [3.315, 6.987, 8.39]]}}, "structure_relaxed_by_dft": {"cubic_cell_side_angstrom": 14.58, "positions_angstrom": {"As": [[3.595, 6.646, 3.005], [3.61, 0.385, 11.227], [12.221, 3.857, 14.207], [11.976, 0.174, 13.787], [13.728, 5.349, 10.34], [0.204, 0.447, 6.297]], "Ge": [[4.491, 0.338, 0.004], [5.931, 13.59, 6.702], [8.515, 3.304, 4.883], [10.312, 1.666, 11.411], [8.683, 6.708, 5.764], [6.059, 2.356, 2.627], [2.449, 4.974, 5.38], [5.052, 10.201, 8.416], [0.422, 13.224, 3.381], [11.308, 9.047, 5.135], [6.98, 8.452, 10.849]], "Se": [[10.563, 12.528, 4.845], [9.919, 0.547, 9.34], [0.418, 4.085, 12.065], [6.225, 2.653, 4.97], [8.725, 5.403, 3.78], [9.55, 0.449, 13.272], [12.658, 1.375, 11.784], [4.372, 2.743, 10.994], [2.461, 0.635, 13.362], [5.662, 4.518, 1.707], [4.299, 3.292, 7.509], [6.58, 7.804, 3.049], [5.28, 12.792, 13.947], [14.222, 12.77, 5.573], [0.91, 0.999, 3.238], [9.217, 3.81, 11.351], [13.754, 9.104, 7.535], [9.238, 7.824, 11.155], [7.313, 14.222, 4.846], [6.49, 7.103, 14.048], [3.625, 13.757, 6.214], [8.71, 6.262, 14.158], [5.623, 9.681, 2.115], [5.626, 6.807, 11.894], [11.972, 3.929, 9.404], [6.625, 10.709, 11.514], [1.624, 0.488, 9.861], [2.151, 5.813, 12.148], [7.441, 8.644, 5.16], [0.804, 8.797, 2.347], [13.699, 9.286, 5.198], [13.657, 1.688, 4.535], [12.648, 1.797, 0.845], [6.382, 8.218, 8.56], [2.508, 8.614, 3.996], [10.44, 10.843, 6.464], [13.08, 0.696, 8.001], [10.917, 4.865, 1.392], [10.28, 8.844, 2.986], [8.263, 1.833, 1.738], [13.067, 3.056, 7.534], [6.071, 0.535, 8.565], [2.983, 3.793, 9.425], [4.46, 10.886, 10.614], [7.127, 12.708, 0.951], [6.075, 1.849, 13.64], [4.376, 0.687, 2.357], [11.73, 11.637, 12.714], [1.678, 5.117, 3.156], [1.15, 11.048, 13.233], [10.708, 11.139, 0.166], [13.08, 11.184, 8.506], [7.677, 5.363, 7.481], [8.394, 12.328, 3.954], [2.535, 12.371, 2.617], [13.314, 12.448, 1.907], [10.234, 9.488, 9.828], [14.16, 5.198, 0.174], [12.098, 6.43, 11.692], [7.493, 10.448, 0.786], [9.155, 3.559, 7.155], [4.533, 6.068, 5.171], [2.749, 2.668, 5.89], [10.836, 7.212, 6.609], [6.684, 11.398, 7.203], [10.029, 11.45, 11.092], [3.018, 9.499, 7.388], [3.005, 9.964, 14.242], [1.784, 12.922, 8.917], [9.723, 1.72, 3.605], [8.642, 3.961, 13.699], [0.216, 11.519, 10.065], [1.213, 6.029, 7.198], [1.903, 8.04, 0.421]], "Te": [[3.479, 11.569, 4.843], [12.945, 6.147, 2.312], [4.531, 3.832, 14.086], [13.519, 8.498, 12.499], [0.336, 13.078, 14.575], [7.782, 13.957, 10.022], [11.993, 8.767, 0.996], [1.192, 7.857, 10.95], [3.215, 7.056, 8.375]]}}, "run_times": ["melt and quench on a learned NEP in LAMMPS, and an anneal on PET-MAD-S 1.6, 6 runs (100 atoms): 685 to 764 s each on 4 vCPUs (Intel Xeon).", "r²SCAN+rVV10 relaxation in VASP, 6 runs (100 atoms): 620 to 1,971 s each on 16 vCPUs (AMD EPYC).", "r²SCAN response to a field in VASP, 3 runs (100 atoms): 2,363 to 2,807 s each on 16 vCPUs (AMD EPYC).", "r²SCAN+rVV10 force constants in VASP, 3 runs (100 atoms): 487 to 849 s each on 16 vCPUs (AMD EPYC, Intel Xeon).", "r²SCAN+rVV10 elastic constants in VASP, 6 runs (100 atoms): 823 to 1,274 s each on 16 vCPUs (AMD EPYC, Intel Xeon).", "HSE06 levels in VASP, 4 runs (100 atoms): 158 to 230 s each on 16 vCPUs (AMD EPYC, Intel Xeon).", "r²SCAN optical spectrum in VASP, 4 runs (100 atoms): 502 to 868 s each on 16 vCPUs (AMD EPYC, Intel Xeon).", "r²SCAN response to a field in VASP, with no result: 112 s on 16 vCPUs (Intel Xeon)."]}